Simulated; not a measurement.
{"material": "amorphous Sn₇₃Zn₂₇ oxide", "nominal_atomic_percent": {"O": 63.37, "Sn": 26.74, "Zn": 9.89}, "how_its_cells_were_made": "The learned potential PET-MAD-S 1.6 cooled 6 melts of about 101 atoms (starting temperature 3300 to 3800 K) at 73 to 85 K/ps, with its pressure corrected to DFT's, to 45% of their starting temperature, and then to 300 K in a few ps. VASP, in r²SCAN+rVV10 without spin, then relaxed each glass's atoms and volume at 0 K. Springs kept the hot anions from pairing. So fast a quench leaves more disorder than a real glass has, and the composition may really crystallise or unmix.", "cell": "Number 5 of 6. One cell's values scatter about the glass's.", "atoms_in_the_cell": {"O": 64, "Sn": 27, "Zn": 10}, "structure": {"method": "A learned potential's quench, last relaxed in r²SCAN+rVV10 by our DFT code.", "cubic_cell_side_angstrom": 10.874, "positions_angstrom": {"O": [[1.73, 0.63, 5.06], [3.55, 4.33, 5.43], [5.84, 3.5, 3.87], [5.91, 3.08, 0.61], [0.94, 5.95, 6.28], [4.78, 8.44, 2.57], [4.66, 5.14, 2.17], [9.05, 4.01, 0.3], [6.13, 9.98, 9.97], [9.55, 9.59, 6.38], [0.75, 3.11, 4.2], [8.64, 3.56, 8.47], [9.97, 10.84, 9.15], [3.29, 2.18, 10.7], [6.69, 9.39, 5.15], [0.65, 5.88, 9.67], [10.08, 0.4, 4.42], [1.94, 9.39, 7.07], [0.03, 3.68, 6.78], [5.27, 2.84, 8.59], [10.16, 1.42, 0.73], [10.27, 9.68, 2.07], [7.8, 5.43, 2.35], [0.69, 4.35, 1.55], [5.72, 6.61, 7.52], [0.88, 8.58, 10.33], [8.69, 6.26, 6.18], [4.53, 7.73, 10.07], [6.04, 5.31, 10.12], [10.59, 8.03, 8.03], [3.12, 5.03, 10.6], [4.09, 1.71, 5.63], [8.41, 8.06, 3.59], [4.63, 0.85, 2.35], [6.2, 6.52, 4.69], [1.37, 8.49, 4.52], [1.39, 1.0, 2.35], [3.98, 9.96, 4.5], [7.87, 1.43, 9.83], [7.04, 0.87, 4.2], [2.62, 6.61, 8.14], [8.66, 4.17, 4.71], [8.44, 6.46, 9.27], [6.49, 3.33, 6.5], [8.97, 9.23, 10.69], [7.5, 8.63, 8.2], [3.81, 10.04, 0.06], [4.59, 9.39, 7.15], [10.19, 5.9, 3.54], [8.86, 1.86, 6.02], [0.72, 1.04, 7.43], [6.86, 9.89, 1.92], [7.26, 0.36, 7.39], [3.38, 0.67, 8.12], [9.75, 7.02, 0.94], [2.2, 9.61, 2.28], [3.02, 3.15, 2.52], [1.54, 0.34, 10.43], [2.77, 3.52, 8.06], [6.85, 7.57, 0.54], [3.76, 7.38, 5.24], [2.47, 7.04, 1.24], [0.56, 3.09, 9.44], [2.39, 5.96, 3.55]], "Sn": [[8.19, 10.78, 5.62], [5.37, 8.98, 0.7], [7.36, 2.76, 4.85], [0.03, 1.92, 5.67], [8.5, 8.55, 1.73], [9.74, 5.21, 1.74], [4.49, 3.28, 6.79], [10.14, 7.37, 9.88], [2.53, 7.11, 10.1], [5.56, 7.94, 6.07], [10.74, 10.36, 0.23], [3.34, 10.78, 6.2], [0.14, 9.98, 7.68], [1.19, 4.81, 8.02], [2.61, 5.06, 1.75], [6.45, 7.19, 9.25], [2.89, 7.96, 3.19], [2.09, 7.53, 6.34], [7.87, 10.4, 9.15], [2.91, 0.49, 1.17], [8.2, 6.18, 4.25], [4.98, 2.87, 2.28], [5.68, 10.26, 3.54], [4.59, 3.75, 10.16], [2.03, 1.78, 9.06], [0.76, 10.3, 3.58], [9.59, 2.45, 9.99]], "Zn": [[9.08, 4.47, 6.76], [4.48, 10.17, 8.98], [6.25, 5.77, 1.28], [4.67, 5.4, 4.26], [8.88, 7.82, 7.08], [0.42, 2.54, 2.05], [7.85, 4.7, 9.82], [0.74, 5.09, 4.53], [7.15, 2.24, 8.08], [2.7, 2.62, 4.42]]}}, "density": {"method": "The volume that VASP's r²SCAN+rVV10 gave after the learned potential's quench.", "known_error": "It was 4% from the measured density (root mean square) in 45 oxide glasses and dense films.", "g_per_cm3": 6.31}, "thermal_conductivity": {"method": "Calculated by the harmonic theory of Allen and Feldman, in r²SCAN+rVV10 without spin, by our plane-wave PAW DFT code. That relaxed the cell's atoms again at its volume, to 0.003 eV/Å, and found its force constants by perturbation theory, at 500 eV and Γ. They were interpolated to 4×4×4 wavevectors, with the long-ranged forces of the Born charges. A mode's diffusivity sums its couplings to the others by the heat flux, and we gave that sum's delta function a Gaussian's standard deviation of 1 meV, which is four spacings of the lower half of the modes. The modes have Bose–Einstein statistics, and the structure is frozen at every temperature. Anharmonicity, the long free paths of sound waves, any electrons' heat and a film's interfaces are left out.", "known_error": "It usually reads low, and it failed its check on films. For about 55 bulk oxide glasses at room temperature, it gave a median 0.8 of the measured value, and 0.65 to 1.1 for eight in ten. About a quarter of those were measured as diffusivities, which we multiplied by our own heat capacities. For 19 oxide and nitride films the median was 0.8 too, but that range was 0.5 to 1.6, and it predicted the changes between one laboratory's films no better than assuming none. In–Zn and In–Ga–Zn oxides read 0.45 to 0.75, and no oxide of Hf or Zr could be checked. Other temperatures are nearly unchecked, and the cold values can be much lower still, as Si₃N₄'s was at 100 K.", "at_300_k_w_per_m_k": 0.787, "along_x_y_and_z_at_300_k_w_per_m_k": [0.77, 0.791, 0.801], "by_temperature_w_per_m_k": {"100 K": 0.429, "150 K": 0.571, "200 K": 0.67, "250 K": 0.739, "300 K": 0.787, "400 K": 0.847, "500 K": 0.879, "600 K": 0.899}}, "dielectric_response": {"method": "Perturbation theory in r²SCAN+rVV10 by our DFT code, on a shifted 2×2×2 mesh, with the ions' part from the harmonic modes at Γ. One soft mode can dominate that part in a cell.", "known_error": "These weren't themselves checked against measurements. In 356 oxide cells both constants were a median 2% above those of a method in VASP, whose static constant erred by about 25% against measured oxides. That one was 1.6 to 1.8 times too high for five of nine films with much La or Zr, and only 0.4 to 0.6 of the four highest measured constants, those of Nb₂O₅, SrTa₂O₆, LaLuO₃ and a bismuth borate.", "electronic_dielectric_constant": 4.3, "static_dielectric_constant": 14.7, "mean_born_charges_e": {"O": -2.05, "Sn": 4.05, "Zn": 2.21}}, "run_times": ["r²SCAN+rVV10 relaxation, perturbation theory with a field and Allen–Feldman sums in our DFT code (101 atoms): 767 s on 16 vCPUs (AMD EPYC)."]}